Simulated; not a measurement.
{"formula": "Ba2LaZrO6", "space_group": "C2/m", "property": "magnetic ordering temperature, exchange couplings and magnons", "method": {"name": "r²SCAN linear response, with a classical Monte Carlo", "program": "The DFT code and UppASD 6.0.2"}, "notes": ["These values belong to the calculated collinear order, which may well not be the real one, and another order would have others.", "The spins are turned slightly, with all the electrons free to relax, and the energy is mapped on E = −Σ J e·e over pairs of unit vectors, so a positive J favours parallel spins.", "The Curie–Weiss temperature is much rougher than an ordering temperature, and can have the wrong sign where couplings compete.", "A coupling's neighbours are the number of such pairs that an atom of its first site has, on average.", "An element's sites are numbered as they come in the structure.", "The remaining notes are on the crystal's structure and ground state.", "r²SCAN can give a metal moments that are too large, or that the real one lacks, and can choose the wrong order."], "caution": "Some of these results are doubtful; see the notes after them.", "values": {"curie_temperature_K": 111, "mean_field_temperature_K": 152, "curie_weiss_temperature_K": 152, "model_keeps_the_order": true, "magnon_bandwidth_meV": 692, "spin_wave_stiffness_meV_Å2": 1700, "exchange_stiffness_pJ_per_m": 4.0, "mean_spins_with_what_they_induce_μB": {"O1": 0.19, "O2": 0.15}, "chief_couplings": [{"pair": "O2–O2", "distance_Å": 2.93, "neighbours": 1, "J_meV": 0.9}, {"pair": "O2–O2", "distance_Å": 3.0, "neighbours": 1, "J_meV": 0.22}, {"pair": "O2–O2", "distance_Å": 3.23, "neighbours": 1, "J_meV": 0.34}, {"pair": "O2–O2", "distance_Å": 4.2, "neighbours": 1, "J_meV": 9.2}, {"pair": "O2–O2", "distance_Å": 4.73, "neighbours": 1, "J_meV": 10.0}, {"pair": "O2–O2", "distance_Å": 8.77, "neighbours": 2, "J_meV": 2.9}, {"pair": "O2–O2", "distance_Å": 8.77, "neighbours": 2, "J_meV": 0.0}, {"pair": "O1–O2", "distance_Å": 2.96, "neighbours": 2, "J_meV": 4.3}, {"pair": "O1–O2", "distance_Å": 2.99, "neighbours": 2, "J_meV": 2.9}, {"pair": "O1–O2", "distance_Å": 3.31, "neighbours": 2, "J_meV": 1.3}, {"pair": "O1–O1", "distance_Å": 4.22, "neighbours": 1, "J_meV": 8.0}, {"pair": "O1–O1", "distance_Å": 4.77, "neighbours": 1, "J_meV": 9.7}]}, "structure": {"cell": {"a": 10.673, "b": 6.163, "c": 6.241, "beta": 124.95}, "sites": [["Ba", "4i", 0.2476, 0, 0.7375], ["La", "2a", 0, 0, 0], ["Zr", "2d", 0, 0.5, 0.5], ["O", "4i", 0.2671, 0, 0.1851], ["O", "8j", 0.0471, 0.2619, 0.3147]], "relaxed_in": "r²SCAN", "starting_structure": "a calculated one from the Alexandria database"}, "ground_state": {"method": "r²SCAN", "program": "dft", "energy_above_hull_meV_per_atom": 127, "magnetic_order": "ferromagnetic"}, "notes_on_the_results": {"notes": ["No d or f shell in it has a moment of over 0.25 μB, so the model takes the atoms with the largest moments for its spins. Such moments needn't act as rigid spins, so its temperatures may be far off.", "An oxide or a halide without a gap is often a false metal, whose couplings can be far from the real crystal's.", "In this calculation it is a metal.", "All of one atom's couplings add up to: O1 +43.1, O2 +36.7 meV. The model fades them out between 12 and 24 Å, and each sum is of the faded ones, though the chief couplings are given whole.", "In the model this order is stable against every small turn, so no spiral, canting or other order lies lower.", "Moments this small change their size as they turn, which the model leaves out, so the temperatures may be wrong by a factor of two or more.", "The magnons are from linear spin-wave theory without anisotropy. Their stiffness is the geometric mean of three principal values that run from 1500 to 1900 meV Å². The higher magnons would be broadened by the electrons' spin flips. The model holds these small moments at a fixed size, so its magnons may be far off.", "The response is on a k-mesh of 512 points, with a smearing of 0.1 eV.", "A metal's distant couplings converge slowly. In our test on 142 metals of up to 16 atoms, by the force theorem, a k-mesh 1.5 times as fine, with the couplings faded out by 36 Å, changed the mean-field temperature by a median 1%. It changed those stiffnesses and magnon speeds that we would give as values by a median 3%, and one in ten by over 14%, and it reversed the order's stability against small turns in 9 of the metals.", "The remaining notes are on the crystal's structure and ground state.", "The crystal's carriers and moments are those of holes in its anions' p bands. A functional without exact exchange spreads such holes too far, and so can a hybrid on the same symmetric structure. A real crystal would probably trap them, on single anions or in bonds between two, and not be a magnetic metal."]}, "run_times": {"this_property": ["r²SCAN single point (10 atoms, 96 k-points, spin-polarised, light settings): 12 s on 4 vCPUs (AMD EPYC).", "r²SCAN single point with exchange couplings (10 atoms, 8×8×8 k-mesh, spin-polarised): 6.4 min on 8 vCPUs (Intel Xeon).", "UppASD, classical Heisenberg Monte Carlo temperature scan with the model's ground state and spin waves (6 spins and 6,224 couplings per cell, supercells of some thousands of spins): 4.8 min on 4 vCPUs (AMD EPYC).", "Together these used 71 vCPU-minutes."]}}